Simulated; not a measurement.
{"molecule": "AlMe2(OEt)", "what": "The cross section and rate for the ionisation of ethoxodimethylaluminium by electrons, with its polarisability, in the gas", "formula": "C4H11AlO", "ligands": {"Me": "methyl", "OEt": "ethoxo"}, "about": "Each species is calculated as one molecule in vacuum, in its lowest form found. Molecules are chosen to fill series, and some have never been made.", "series": ["The ions of MMe2(OEt), in the gas", "The ions of Al(OEt)X2, in the gas", "The ions of AlMe2X, in the gas", "The ions of AlMeₙ(OEt), in the gas", "The ions of AlMe₃₋ₙ(OEt)ₙ, in the gas"], "method": {"structure": "The lowest form found of the neutral, a singlet, from starts that the learned potential OrbMol-v2 proposed. It was relaxed in ωB97X-D3(BJ), in PySCF.", "cross_section": "The binary-encounter-Bethe (BEB) model of Kim and Rudd (Phys. Rev. A 50, 3954), a formula with no fitted constant, on the binding and kinetic energies of Hartree–Fock orbitals from PySCF 2.15.1. Those are in def2-TZVP. The level with the largest share (87%) of the orbital that ωB97X-D3(BJ)'s ion lacks is moved to ωB97M-V's vertical ionisation energy, as is any that lies above that, and the others keep Hartree–Fock's energies, which are often too deep. The rates depend strongly on those levels, so they're rougher than the peak. It's the total over all the ions that a collision gives, but leaves out excitation followed by autoionisation. Orbitals of like energies are listed together. Atoms beyond Ne have that basis uncontracted, and SBKJC core potentials, after Huo and Kim (Chem. Phys. Lett. 319, 576). Ionisation from those cores is left out.", "on_G₀W₀'s_levels": "The same sum, on ωB97X-D3(BJ)'s orbitals in that basis, with their binding energies from PySCF's G₀W₀ (density-fitted, by analytic continuation), and with no level moved. Each estimates a band of the photoelectron spectrum, without spin–orbit coupling, though beyond about 20 eV a real band often breaks up into satellites. Levels that DFT puts deeper than 40 eV only keep DFT's energies, and are marked so. A level's make-up is Löwdin's, in the free atoms' orbitals.", "dipole_and_polarisability": "ωB97M-V without its VV10 term, in PySCF, with all electrons in x2c-TZVPPall and diffuse functions. The polarisability is the electronic part alone, from the dipole in small static fields."}, "checks_against_measurements": ["On 13 measured peak cross sections of main-group molecules (etchants, CO2 and halides of Si, Ga, Ge and Sn), BEB on Hartree–Fock's levels is off by a mean of 1.54 Å² (20.6%), and it misses the limits that were set beforehand (20% in values, 50% in their differences, and 85% of those with the right sign). Its mean signed error is -9.8%, and its largest is 3.71 Å². Its differences between related molecules are 38% off, and 10 of the 11 that are clearly not zero have the right sign. On those 13, BEB on G₀W₀'s levels is off by 22.7%, and misses the limits too. On 7 more (alcohols, oxides of nitrogen and C2H2), which are too few to judge, the two are off by 12.5% and 20.6%, or 16.1% and 19.5% with a rough value for SiMe4.", "The rates, and the cross sections away from the peak, aren't checked.", "On 240 measured photoelectron bands up to 20 eV, of 50 small closed-shell molecules with no metal (matched in order), G₀W₀ is off by a mean of 0.24 eV (1.6%) and at most 1.0 eV, which passes the limit of 3% that was set beforehand. On 58 measured first bands of closed shells, many with heavy atoms, G₀W₀ is off by a mean of 0.15 eV (1.3%) and at most 0.5 eV, which passes the limit of 3% that was set beforehand. Radicals' aren't checked.", "On 16 measured polarisabilities (of hydrides, halides, three metallocenes and OsO4), ωB97M-V is off by a mean of 0.31 Å³ (3.6%), which passes the limit of 6% that was set beforehand, as do its trends. It had no case like this one, so this counts as unchecked."], "vertical_ionisation_energy_eV": {"ωB97M-V": 9.71, "PBE0-D3(BJ)": 9.33, "r²SCAN-D4": 9.06, "B2GP-PLYP-D3(BJ)": 9.72, "CCSD(T)": 9.88}, "Hartree–Fock_orbitals_[binding_eV,kinetic_eV,electrons]": [[10.7, 30.5, 2, "moved to the ionisation energy"], [11.7, 51.2, 2], [11.8, 41.8, 2], [12.9, 27.2, 2], [14.1, 33.5, 2], [14.4, 27.3, 6], [14.7, 25.0, 4], [15.7, 39.7, 2], [16.9, 35.4, 2], [17.7, 34.3, 2], [22.5, 38.8, 2], [24.8, 31.9, 4], [27.1, 39.3, 2], [35.6, 68.7, 2], [305.2, 435.9, 8], [558.3, 794.4, 2]], "BEB_cross_section_Å²": {"10 eV": 0.0404, "12 eV": 0.376, "15 eV": 1.58, "20 eV": 5.14, "30 eV": 10.3, "50 eV": 14.6, "70 eV": 15.5, "100 eV": 15.2, "200 eV": 12.0, "500 eV": 7.04, "1000 eV": 4.26}, "its_peak": {"eV": 75, "Å²": 15.6}, "BEB_rate_coefficient_for_Maxwellian_electrons_m³_per_s": {"kT = 2 eV": {"value": 2.7e-16, "with_the_methods'_highest_and_lowest_ionisation_energies": [2.6e-16, 3.5e-16]}, "kT = 3 eV": {"value": 2.5e-15, "with_the_methods'_highest_and_lowest_ionisation_energies": [2.4e-15, 2.8e-15]}, "kT = 5 eV": {"value": 1.8e-14, "with_the_methods'_highest_and_lowest_ionisation_energies": [1.8e-14, 1.9e-14]}, "kT = 10 eV": {"value": 1e-13, "with_the_methods'_highest_and_lowest_ionisation_energies": [1e-13, 1e-13]}}, "on_G₀W₀'s_levels": {"G₀W₀_levels_[binding_eV,kinetic_eV,electrons,make-up]": [[10.1, 37.7, 2, "60% C 2p, 22% O 2p"], [10.5, 53.7, 2, "67% O 2p"], [10.8, 41.1, 2, "36% O 2p, 36% C 2p"], [12.2, 28.0, 2, "62% C 2p"], [13.2, 34.3, 2, "45% C 2p, 34% H 1s"], [13.6, 29.8, 2, "55% C 2p, 33% H 1s"], [13.9, 25.5, 8, "58% C 2p, 36% H 1s"], [14.4, 38.1, 2, "56% C 2p, 26% O 2p"], [15.8, 34.4, 2, "49% C 2p, 24% O 2p"], [16.4, 33.9, 2, "46% C 2p, 29% O 2p"], [20.3, 40.1, 2, "31% C 2s, 30% H 1s"], [21.9, 32.6, 4, "52% C 2s, 38% H 1s"], [23.9, 40.8, 2, "50% C 2s, 26% H 1s"], [30.2, 68.5, 2, "63% O 2s"], [279.3, 435.5, 8, "99% C 1s", "DFT's"], [522.0, 793.8, 2, "100% O 1s", "DFT's"]], "BEB_cross_section_Å²": {"12 eV": 0.472, "15 eV": 2.13, "20 eV": 6.13, "30 eV": 11.8, "50 eV": 16.3, "70 eV": 17.2, "100 eV": 16.7, "200 eV": 13.1, "500 eV": 7.64, "1000 eV": 4.61}, "its_peak": {"eV": 72, "Å²": 17.2}, "BEB_rate_coefficient_for_Maxwellian_electrons_m³_per_s": {"kT = 2 eV": 3.3e-16, "kT = 3 eV": 3e-15, "kT = 5 eV": 2.1e-14, "kT = 10 eV": 1.2e-13}, "agreement": "Its first level, at 10.06 eV, is 4% above ωB97M-V's vertical ionisation energy. Its peak is 11% above that on Hartree–Fock's levels, and its rate at kT = 3 eV is 22% above theirs."}, "in_ωB97M-V": {"dipole_moment_D": 0.94, "mean_polarisability_Å³": 12.0}, "atoms_in_ωB97X-D3(BJ)_Å": "Al 0.000 0.000 0.000; C -1.698 0.699 -0.636; H -2.514 -0.035 -0.538; H -1.632 0.983 -1.702; H -1.991 1.612 -0.090; C 1.607 1.080 0.238; H 2.533 0.482 0.223; H 1.578 1.601 1.213; H 1.696 1.865 -0.532; C 1.226 -2.336 2.392; C 1.128 -2.431 0.875; O 0.058 -1.660 0.374; H 0.279 -2.649 2.858; H 2.034 -2.979 2.777; H 1.437 -1.299 2.704; H 0.967 -3.482 0.576; H 2.088 -2.116 0.422", "run_times": ["ωB97X-D3(BJ) relaxations of a neutral species, with its vibrations, and its single points in four functionals and with spin–orbit coupling, and its ions at that structure, its Hartree–Fock orbitals and its dipole in small fields, in PySCF (17 atoms): 551 s on 8 vCPUs (AMD EPYC).", "ωB97X-D3(BJ) single points of a neutral and its cation, with the neutral's Hartree–Fock orbitals and G0W0 levels, in PySCF (17 atoms): 71 s on 4 vCPUs (Intel Xeon)."]}